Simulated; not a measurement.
{"formula": "CaMn(PO4)2", "space_group": "C2/m", "property": "phonon spectrum", "method": {"name": "harmonic phonons by finite displacements in r²SCAN+U", "program": "Our DFT code for the forces and phonopy 4.13 for the interpolation, with our own scripts for the force constants and sums", "known_error": "In our tests of r²SCAN, 11 of 136 crystals with a measured structure had an imaginary mode, and in 7 crystals whose lowest mode was at 20i to 73i cm⁻¹, VASP's lay within 9 cm⁻¹ of it."}, "notes": ["The force constants are from frozen waves at 8 distinct wavevectors, on a superlattice that is at least 9 Å across.", "Its magnetic state has less symmetry than its space group, as has any distortion that comes with it, which can split modes, and where it makes two kinds of one named point, the softer is listed.", "The LO–TO splitting is from Born charges and ε∞ found by perturbation theory in our DFT code with PBEsol+U, on the crystal as relaxed in PBEsol+U, with a U of 3.9 eV on Mn, so the longitudinal modes and the highest frequency are less sure than the rest.", "The zone's boundary is listed only where a wave doubles the cell.", "The dispersion's lines are in the reciprocal axes of the conventional cell, and run from Γ up to the wave that doubles the primitive cell. A point with * is interpolated, which is least sure for the lowest branches, and can make a real mode imaginary. At ζ = 0 the longitudinal modes have their shift for that direction. On a superlattice under 10 Å across, a low mode with * can be off by half or more, as one was in our test of HfVGe. The moments make some equivalent directions unlike. Each line is only one of those, and its indices don't say which.", "A negative frequency is an imaginary one.", "Wavevectors q are in the reciprocal axes of the conventional cell.", "The remaining notes are on the crystal's structure and ground state.", "In our tests on oxides, the gap in r²SCAN with a U missed measured ones by 0.5 eV on average, and was about as often too wide as too narrow.", "r²SCAN+U can choose the wrong magnetic order, or give one to a crystal that really has none."], "caution": "Some of these results are doubtful; see the notes after them.", "structure": {"cell": {"a": 7.771, "b": 5.142, "c": 6.946, "beta": 92.45}, "sites": [["Ca", "2a", 0, 0, 0], ["Mn", "2c", 0, 0, 0.5], ["P", "4i", 0.3637, 0, 0.7163], ["O", "4i", 0.2356, 0, 0.5435], ["O", "4i", 0.2932, 0, 0.9141], ["O", "8j", 0.0201, 0.2528, 0.3003]], "relaxed_in": "r²SCAN+U (U = 1.7 eV on Mn)", "starting_structure": "a calculated one from the Open Quantum Materials Database"}, "values": {"has_imaginary_modes": true, "most_imaginary_frequency_cm-1": -71, "most_imaginary_at": "q = (0, 0, 1/2)", "highest_frequency_cm-1": 1203, "optical_frequencies_at_gamma_cm-1": [35, 149, 156, 181, 181, 215, 240, 241, 251, 266, 316, 351, 360, 384, 425, 440, 463, 493, 498, 525, 531, 542, 579, 651, 668, 884, 929, 931, 961, 1012, 1036, 1126, 1198], "frequencies_at_zone_boundary_cm-1": {"q = (0, 0, 1/2)": [-71, 71, 90, 111, 128, 144, 171, 193, 212, 228, 243, 280, 292, 302, 358, 365, 384, 426, 442, 464, 492, 519, 528, 530, 541, 578, 649, 689, 885, 928, 936, 959, 1019, 1036, 1194, 1202], "q = (1, 0, 1/2)": [-66, 116, 123, 161, 164, 179, 183, 204, 222, 243, 278, 278, 281, 312, 329, 334, 338, 376, 425, 438, 477, 507, 546, 554, 563, 580, 638, 716, 889, 934, 950, 974, 1008, 1128, 1139, 1175], "q = (1, 0, 0)": [47, 70, 106, 152, 172, 175, 195, 207, 230, 237, 271, 272, 278, 320, 335, 337, 339, 369, 435, 439, 471, 507, 535, 554, 559, 587, 653, 708, 889, 935, 955, 974, 1005, 1126, 1160, 1162], "q = (1/2, 1/2, 0)": [49, 108, 119, 155, 164, 182, 195, 218, 230, 268, 282, 290, 301, 313, 323, 331, 341, 397, 406, 449, 491, 503, 518, 559, 561, 594, 635, 687, 918, 924, 940, 999, 1015, 1108, 1151, 1168], "q = (1/2, 1/2, 1/2)": [96, 97, 123, 143, 172, 190, 207, 209, 244, 245, 281, 290, 308, 310, 316, 333, 343, 396, 408, 450, 491, 501, 518, 549, 559, 601, 644, 682, 917, 928, 942, 996, 1011, 1086, 1156, 1175]}, "dispersion_cm-1": {"(ζ, 0, 0)": {"ζ = 0": [0, 0, 0, 35, 149, 163, 181, 181, 222, 240, 241, 251, 276, 316, 351, 383, 384, 438, 440, 463, 493, 502, 531, 542, 562, 579, 651, 668, 884, 929, 961, 964, 1036, 1126, 1130, 1198], "ζ = 1/2*": [46, 68, 97, 119, 128, 167, 183, 194, 217, 242, 248, 261, 282, 317, 341, 348, 374, 408, 432, 452, 500, 503, 517, 534, 554, 598, 661, 689, 894, 925, 950, 976, 1012, 1130, 1145, 1187], "ζ = 1": [47, 70, 106, 152, 172, 175, 195, 207, 230, 237, 271, 272, 278, 320, 335, 337, 339, 369, 435, 439, 471, 507, 535, 554, 559, 587, 653, 708, 889, 935, 955, 974, 1005, 1126, 1160, 1162]}, "(0, ζ, 0)": {"ζ = 0": [0, 0, 0, 87, 149, 156, 181, 182, 215, 240, 241, 253, 266, 316, 360, 384, 417, 425, 440, 480, 493, 498, 525, 531, 542, 579, 651, 668, 929, 931, 961, 1012, 1036, 1049, 1126, 1198], "ζ = 1/2*": [53, 100, 150, 160, 162, 191, 211, 216, 227, 247, 289, 290, 294, 307, 318, 324, 369, 392, 418, 437, 486, 491, 521, 546, 571, 595, 661, 668, 921, 926, 952, 992, 1028, 1088, 1141, 1175], "ζ = 3/4*": [-24, 77, 149, 167, 185, 196, 198, 209, 234, 251, 258, 263, 280, 324, 328, 335, 359, 365, 422, 448, 465, 498, 538, 544, 576, 586, 658, 694, 902, 924, 961, 993, 997, 1114, 1155, 1163], "ζ = 1": [47, 70, 106, 152, 172, 175, 195, 207, 230, 237, 271, 272, 278, 320, 335, 337, 339, 369, 435, 439, 471, 507, 535, 554, 559, 587, 653, 708, 889, 935, 955, 974, 1005, 1126, 1160, 1162]}, "(0, 0, ζ)": {"ζ = 0": [0, 0, 0, 35, 149, 156, 181, 181, 229, 240, 241, 251, 309, 316, 351, 363, 384, 426, 440, 463, 493, 516, 527, 531, 542, 579, 651, 684, 884, 929, 934, 961, 1017, 1036, 1187, 1198], "ζ = 1/4*": [-49, 45, 57, 73, 144, 157, 178, 180, 224, 228, 242, 269, 300, 310, 355, 364, 384, 426, 441, 463, 493, 518, 527, 531, 541, 579, 650, 687, 885, 928, 935, 960, 1018, 1036, 1191, 1200], "ζ = 1/2": [-71, 71, 90, 111, 128, 144, 171, 193, 212, 228, 243, 280, 292, 302, 358, 365, 384, 426, 442, 464, 492, 519, 528, 530, 541, 578, 649, 689, 885, 928, 936, 959, 1019, 1036, 1194, 1202]}}, "density_of_states": {"bin_width_cm-1": 100, "percent_of_modes": [5, 13, 17, 13, 10, 13, 5, 0, 1, 10, 4, 7, 0], "percent_imaginary": 0.6}, "mean_frequency_cm-1": null, "zero_point_energy_meV_per_atom": null, "vibrational_entropy_J_per_K_mol_atoms": null, "isochoric_heat_capacity_J_per_K_mol_atoms": null}, "ground_state": {"method": "r²SCAN+U", "program": "our DFT code", "energy_above_hull_meV_per_atom": 0, "magnetic_order": "antiferromagnetic"}, "notes_on_the_results": {"notes": ["There are imaginary modes at 2 of the 8 wavevectors that were calculated. The lowest calculated mode is 71i cm⁻¹ at q = (0, 0, 1/2). It has 53% of its kinetic energy on O and 47% on Ca. Ca moves furthest. So the crystal would distort at 0 K, unless zero-point motion prevents it. Heat can make such a structure stable, which harmonic phonons can't show.", "The optical frequencies at Γ are without the shift of the longitudinal modes, which takes none above the highest.", "The sums over the modes don't count as values, since they need every mode to be real. With every imaginary mode, which is 0.6% of all, taken as a real one of the same size, the sums over the zone give a mean frequency of 495 cm⁻¹, a zero-point energy of 92.0 meV per atom, and at 298 K an entropy of 15.6 and a heat capacity of 16.1 J/(K·mol of atoms). The lowest gap in the spectrum runs from 610 to 635 cm⁻¹.", "The forces are those of its calculated antiferromagnetic order at 0 K."]}, "run_times": {"this_property": ["Our DFT code, r²SCAN+U single point, 178 runs (spin-polarised): from 12 s (24 atoms, 96 k-points) to 49 s (48 atoms, 48 k-points) on 16 vCPUs (AMD EPYC), summing to 92 min.", "Our DFT code, PBEsol+U single point, 2 runs (24 atoms, spin-polarised): 8 s (45 k-points) and 22 s (160 k-points) on 16 vCPUs (AMD EPYC).", "Our DFT code, PBEsol+U relaxation (24 atoms, 45 k-points, spin-polarised, 6 steps): 16 s on 16 vCPUs (AMD EPYC).", "Our DFT code, PBEsol+U single point with band energies, 3 runs (24 atoms, 160 k-points, spin-polarised): from 21 s (bands at 30 k-points) to 31 s (bands at 169 k-points) on 16 vCPUs (AMD EPYC), summing to 77 s.", "Our DFT code, PBEsol+U DFPT permittivity and Born charges with their ground state (24 atoms, 96 k-points, further k-points of its own for the field's response, spin-polarised): 58 s on 16 vCPUs (AMD EPYC).", "phonopy, phonon spectrum and thermal properties from given force constants (12 atoms): 7 s on 4 vCPUs (AMD EPYC).", "phonopy, phonon density of states from given force constants (12 atoms): 4 s on 4 vCPUs (AMD EPYC).", "phonopy, phonon dispersion from given force constants (12 atoms): 2 s on 4 vCPUs (AMD EPYC).", "Together these used 25 vCPU-hours."]}}